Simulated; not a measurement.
{"subject": "A step of wet etching: the Si–O bond of Si(OH)₃–OSi(NH₂)₃, attacked in water by water, helped by H₃PO₄, with 3 further water molecules", "context": "The cluster is a free molecule that stands for one site of silicon oxynitride, with no lattice to hold it. The etchant is met in hot phosphoric acid. Clusters and etchants are crossed systematically, so this needn't be a workable etch, and one step's rate isn't a film's etch rate.", "cluster_smiles": "N[Si](N)(N)[O:2][Si:1](O)(O)O", "etchant_smiles": "[OH2:3].OP(O)(O)=O", "numbered_atoms": "1 is the centre, 2 leaves it, and 3 or an atom like it attacks. Protons on N, O, S and halogens are free to move, so the names are of the starting forms.", "total_charge": 0, "method": {"search": "A learned potential (OrbMol-v2), with a correction for the solvent that we fitted to DFT, searched at random for the complexes, intermediates and saddles, with protons passing directly or by way of the other molecules. It kept only paths on which the named etchant breaks the named bond, though a water may bind the centre too, and which leave the cluster's other bonds whole. So an attack by another of the molecules, on another bond or on a capping group may be faster. Most of that search ran on a quicker network that we taught to copy the potential, which then refined the lowest. All structures are closed shells, so no path by way of radicals, or of the solid's own electrons and holes, was searched.", "structures_and_vibrations": "B3LYP-D4 in PySCF, in a C-PCM continuum of water with SMD's radii (but at least 2 Å for metals), then converged the lowest candidates, followed each saddle downhill to both its ends by relaxations in short steps, and gave the vibrations, by differences of its forces. Its basis is def2-SVP on H to F, and def2-TZVP on heavier atoms without the main groups' f functions, with diffuse functions on N, chalcogens and halogens. Every structure, vibration and energy here is from DFT or beyond. ", "energies": "Final energies are single points by PySCF, in the def2-TZVPD basis with density fitting, in SMD's continuum of water at 25 °C, with SMD18's radii for Br and I and at least 2 Å for each metal. Elements past Kr have def2's scalar-relativistic core potentials, and there is no other relativity, no spin–orbit coupling and no counterpoise correction. The second continuum is C-PCM, with 1.2 times the van der Waals radii (1.32 Å for H, and at least 2.4 Å for metals) and no surface tensions. The values in a vacuum are on the same structures. There most ions with two or more negative charges don't bind their last electrons, which only the basis holds in. CCSD(T) is a composite estimate of its basis limit in a vacuum, with ωB97M-V's solvation energy added: Hartree–Fock in quadruple zeta, MP2's correlation extrapolated from triple and quadruple zeta (both by PySCF), and Psi4's DLPNO-CCSD(T) less its local MP2 in triple zeta, with its normal cut-offs, but for a tight one on pairs and looser ones on triples. The bases are jun-cc-pV(n+d)Z for H, B to F and Al to Cl, cc-pwCVnZ for the d block, and aug-cc-pwCVnZ less its highest diffuse shell for the heavier p block, with core potentials from Cu on. The d block's outer cores and the heavier p block's d shells are correlated, and other cores are frozen. On 14 small reactions of ours, the local approximation was 0.014 eV (0.6% of their mean size) from canonical CCSD(T) on average, and at most 0.04 eV (3%), and bound every complex a little too weakly.", "charges_and_bond_orders": "Charges, Wiberg's bond orders (both in intrinsic atomic orbitals) and frontier levels are ωB97M-V's in SMD. Atoms are numbered by their lines in that point's own structure, and angles are in degrees.", "free_energies": "A free energy adds to each method's energy the zero-point and thermal terms of a rigid rotor and harmonic oscillator, with Grimme's free-rotor entropy for soft modes, at 1 mol/L. Each state is the lowest arrangement that was found for it, with no symmetry number or entropy of conformers, so values are for one bond. Changes of conformer and of hydrogen bonds, the moves of protons away from an intermediate's centre or within the reactants' and products' complexes, and a metal's uptake of water are all taken to be fast.", "barriers_and_rates": "The barrier is the largest rise in free energy along the path, from the separate reactants, their complex, or any intermediate that is reached before that rise's top. B3LYP-D4, with estimated thermal terms, judges which minima off the path are so reached. But where such a minimum seemed deep enough to raise the barrier, and its way in lay within about 30 kJ/mol of that top, ωB97M-V at 25 °C settles it for all methods. Every method's barrier is along the path that is lowest by ωB97M-V, which needn't be its own lowest. Rates are Eyring's, with no tunnelling or recrossing. The continuum is that of pure water at 25 °C at every temperature, which is a rough stand-in for a hot or concentrated bath, and its own entropy is counted in the energy. Bringing molecules together costs a gas's entropy here, so a barrier from the separate reactants probably grows too fast with temperature, by roughly 15 kJ/mol in 100 K, and these rates give no reliable activation energy."}, "known_errors": "These calculations missed their check against measurements, in every method. On 31 measured rates of molecules in water, ωB97M-V's barriers are 13 kJ/mol (17%) off on average, which is over a hundredfold in rate. It orders 49 of 53 clearly different pairs of molecules' rates rightly, but its differences are about as far off as the measured ones are large. Against 19 etch rates of Si, Ge and their compounds, each taken as one site's barrier, it's 27 kJ/mol (30%) off, and orders only 16 of 21 clear pairs rightly, so it doesn't predict selectivities. Its 22 activation energies are 30 kJ/mol (51%) too low on average. No molecule tested an oxidation, fluoride's attack on Si, or any bond of Si or Ge but Si–O, and nothing tested HfO₂, ZrO₂, a low-k film or any III–V compound but AlN. For Si–O bonds, ωB97M-V's barriers are 13 kJ/mol (19%) too high on average for four methylsiloxanes with H₃O⁺ and OH⁻, but 30 (30%) too low against six etch rates of silica. Water's own path also runs in such a bath, so a barrier above water's doesn't mean that this etchant slows the step. In our own tests, three new searches in place of the one, with an earlier and less thorough way of following them up, moved 102 barriers by 4 kJ/mol (6%) on average, 13 of them by over 10, and by at most 26. Converging and vibrating the structures again in a triple-zeta basis on every atom moved 21 smaller cases' barriers by 1.2 kJ/mol (1.4%) on average, and by at most 4. The forces leave out the grid's response. Adding it, on a finer grid, moved 34 structures' free energies by 0.3 kJ/mol on average (0.4% of a typical barrier), and by at most 3.", "separate_reactants": {"about": "The zero of every level is the cluster alone at 1 mol/L, and the etchant together with its waters at 1 mol/L, each in the continuum.", "cluster": {"centre": "Si6", "centre's_charge": 1.95, "centre's_neighbours": [{"atoms": "Si6–O5", "group": "O(Si), which leaves", "length_ang": 1.632, "bond_order": 0.72, "charge": -1.03, "hydrogen_bonds_accepted": 0}, {"atoms": "Si6–O7", "group": "OH", "length_ang": 1.635, "bond_order": 0.75, "charge": -0.92, "hydrogen_bonds_accepted": 0, "angle_from_the_leaving_atom": 113}, {"atoms": "Si6–O8", "group": "OH", "length_ang": 1.639, "bond_order": 0.76, "charge": -0.94, "hydrogen_bonds_accepted": 0, "angle_from_the_leaving_atom": 107}, {"atoms": "Si6–O9", "group": "OH", "length_ang": 1.636, "bond_order": 0.75, "charge": -0.92, "hydrogen_bonds_accepted": 0, "angle_from_the_leaving_atom": 111}], "highest_filled_eV": -9.578, "lowest_empty_eV": 0.594}, "etchant_with_its_waters": {"molecules": "H₃PO₄ + 4 H₂O", "highest_filled_eV": -11.133}}, "mechanism": "associative: the centre takes a new group, and the bond breaks afterwards", "lowest_path_found": [{"point": "the reactants' complex", "molecules": "Si₂H₁₀N₃O₄⁺ + H₂PO₄⁻ + 4 H₂O", "free_energy_at_25_C_kJ_per_mol": {"ωB97M-V": -19.1, "PBE0-D3(BJ)": -29.6, "r²SCAN-D4": -28.6, "LC-ωPBE-D3(BJ)": -22.7, "ωB97M-V in C-PCM": -21.3}, "energy_without_thermal_terms_by_ωB97M-V_kJ_per_mol": -94.1, "centre": "Si6", "centre's_charge": 1.95, "centre's_neighbours": [{"atoms": "Si6–O5", "group": "O(Si), which leaves", "length_ang": 1.629, "bond_order": 0.69, "charge": -1.01, "hydrogen_bonds_accepted": 0}, {"atoms": "Si6–O7", "group": "OH", "length_ang": 1.636, "bond_order": 0.75, "charge": -0.92, "hydrogen_bonds_accepted": 0, "angle_from_the_leaving_atom": 106}, {"atoms": "Si6–O8", "group": "OH", "length_ang": 1.622, "bond_order": 0.79, "charge": -0.95, "hydrogen_bonds_accepted": 0, "angle_from_the_leaving_atom": 111}, {"atoms": "Si6–O9", "group": "OH", "length_ang": 1.637, "bond_order": 0.74, "charge": -0.91, "hydrogen_bonds_accepted": 1, "angle_from_the_leaving_atom": 109}]}, {"point": "saddle 1", "what": "Between the two ends of its descents, Si6–O17 forms, H33 moves from O17 to O16 and H35 moves from O16 to O15.", "unstable_mode_per_cm": "561i", "that_mode_mostly_changes": ["O15–H35", "O16–H35"], "free_energy_at_25_C_kJ_per_mol": {"ωB97M-V": 41.5, "PBE0-D3(BJ)": 33.9, "r²SCAN-D4": 27.6, "LC-ωPBE-D3(BJ)": 33.6, "ωB97M-V in C-PCM": 52.5}, "energy_without_thermal_terms_by_ωB97M-V_kJ_per_mol": -28.2, "centre": "Si6", "centre's_charge": 1.87, "centre's_neighbours": [{"atoms": "Si6–O5", "group": "O(Si), which leaves", "length_ang": 1.731, "bond_order": 0.56, "charge": -1.02, "hydrogen_bonds_accepted": 0}, {"atoms": "Si6–O7", "group": "OH", "length_ang": 1.676, "bond_order": 0.72, "charge": -0.92, "hydrogen_bonds_accepted": 0, "angle_from_the_leaving_atom": 93}, {"atoms": "Si6–O8", "group": "OH", "length_ang": 1.707, "bond_order": 0.63, "charge": -0.86, "hydrogen_bonds_accepted": 1, "angle_from_the_leaving_atom": 90}, {"atoms": "Si6–O9", "group": "OH", "length_ang": 1.71, "bond_order": 0.63, "charge": -0.86, "hydrogen_bonds_accepted": 1, "angle_from_the_leaving_atom": 89}, {"atoms": "Si6–O17", "group": "OH", "length_ang": 1.794, "bond_order": 0.53, "charge": -0.88, "hydrogen_bonds_accepted": 1, "angle_from_the_leaving_atom": 177}], "other_changing_bonds": [{"atoms": "O15–H35", "length_ang": 1.229, "bond_order": 0.4}, {"atoms": "O16–H33", "length_ang": 1.037, "bond_order": 0.63}, {"atoms": "O16–H35", "length_ang": 1.183, "bond_order": 0.44}, {"atoms": "O17–H33", "length_ang": 1.509, "bond_order": 0.2}]}, {"point": "intermediate 1", "what": "an adduct", "molecules": "Si₂H₁₁N₃O₅ + H₃PO₄ + 3 H₂O", "free_energy_at_25_C_kJ_per_mol": {"ωB97M-V": 32.6, "PBE0-D3(BJ)": 30.8, "r²SCAN-D4": 24.7, "LC-ωPBE-D3(BJ)": 28.8, "ωB97M-V in C-PCM": 32.8}, "energy_without_thermal_terms_by_ωB97M-V_kJ_per_mol": -48.6, "centre": "Si6", "centre's_charge": 1.86, "centre's_neighbours": [{"atoms": "Si6–O5", "group": "O(Si), which leaves", "length_ang": 1.778, "bond_order": 0.49, "charge": -1.0, "hydrogen_bonds_accepted": 1}, {"atoms": "Si6–O7", "group": "OH", "length_ang": 1.693, "bond_order": 0.66, "charge": -0.88, "hydrogen_bonds_accepted": 1, "angle_from_the_leaving_atom": 87}, {"atoms": "Si6–O8", "group": "OH", "length_ang": 1.69, "bond_order": 0.68, "charge": -0.91, "hydrogen_bonds_accepted": 0, "angle_from_the_leaving_atom": 88}, {"atoms": "Si6–O9", "group": "OH", "length_ang": 1.748, "bond_order": 0.61, "charge": -0.95, "hydrogen_bonds_accepted": 0, "angle_from_the_leaving_atom": 177}, {"atoms": "Si6–O16", "group": "OH", "length_ang": 1.708, "bond_order": 0.64, "charge": -0.85, "hydrogen_bonds_accepted": 1, "angle_from_the_leaving_atom": 86}]}, {"point": "saddle 2", "what": "Between the two ends of its descents, H29 moves from O17 to O5 and H36 moves from O15 to O17.", "unstable_mode_per_cm": "523i", "that_mode_mostly_changes": ["O17–H29", "O5–H29"], "free_energy_at_25_C_kJ_per_mol": {"ωB97M-V": 60.2, "PBE0-D3(BJ)": 56.0, "r²SCAN-D4": 49.8, "LC-ωPBE-D3(BJ)": 53.5, "ωB97M-V in C-PCM": 73.3}, "energy_without_thermal_terms_by_ωB97M-V_kJ_per_mol": -15.4, "note": "By ωB97M-V, with the thermal terms, it lies under a neighbouring minimum, and so is no barrier from that side.", "centre": "Si6", "centre's_charge": 1.88, "centre's_neighbours": [{"atoms": "Si6–O5", "group": "OH(Si), which leaves", "length_ang": 1.907, "bond_order": 0.37, "charge": -0.89, "hydrogen_bonds_accepted": 0}, {"atoms": "Si6–O7", "group": "OH", "length_ang": 1.68, "bond_order": 0.67, "charge": -0.88, "hydrogen_bonds_accepted": 1, "angle_from_the_leaving_atom": 84}, {"atoms": "Si6–O8", "group": "OH", "length_ang": 1.674, "bond_order": 0.69, "charge": -0.9, "hydrogen_bonds_accepted": 0, "angle_from_the_leaving_atom": 84}, {"atoms": "Si6–O9", "group": "OH", "length_ang": 1.718, "bond_order": 0.65, "charge": -0.94, "hydrogen_bonds_accepted": 0, "angle_from_the_leaving_atom": 177}, {"atoms": "Si6–O16", "group": "OH", "length_ang": 1.685, "bond_order": 0.67, "charge": -0.87, "hydrogen_bonds_accepted": 1, "angle_from_the_leaving_atom": 84}], "other_changing_bonds": [{"atoms": "O5–H29", "length_ang": 1.17, "bond_order": 0.44}, {"atoms": "O15–H36", "length_ang": 1.474, "bond_order": 0.22}, {"atoms": "O17–H29", "length_ang": 1.246, "bond_order": 0.38}, {"atoms": "O17–H36", "length_ang": 1.04, "bond_order": 0.62}]}, {"point": "intermediate 2", "what": "an adduct", "molecules": "Si₂H₁₂N₃O₅⁺ + H₂PO₄⁻ + 3 H₂O", "free_energy_at_25_C_kJ_per_mol": {"ωB97M-V": 62.1, "PBE0-D3(BJ)": 61.7, "r²SCAN-D4": 57.0, "LC-ωPBE-D3(BJ)": 58.5, "ωB97M-V in C-PCM": 74.6}, "energy_without_thermal_terms_by_ωB97M-V_kJ_per_mol": -18.9, "centre": "Si6", "centre's_charge": 1.89, "centre's_neighbours": [{"atoms": "Si6–O5", "group": "OH(Si), which leaves", "length_ang": 1.985, "bond_order": 0.32, "charge": -0.85, "hydrogen_bonds_accepted": 0}, {"atoms": "Si6–O7", "group": "OH", "length_ang": 1.672, "bond_order": 0.68, "charge": -0.88, "hydrogen_bonds_accepted": 1, "angle_from_the_leaving_atom": 83}, {"atoms": "Si6–O8", "group": "OH", "length_ang": 1.667, "bond_order": 0.7, "charge": -0.9, "hydrogen_bonds_accepted": 0, "angle_from_the_leaving_atom": 82}, {"atoms": "Si6–O9", "group": "OH", "length_ang": 1.703, "bond_order": 0.66, "charge": -0.94, "hydrogen_bonds_accepted": 0, "angle_from_the_leaving_atom": 177}, {"atoms": "Si6–O16", "group": "OH", "length_ang": 1.677, "bond_order": 0.68, "charge": -0.87, "hydrogen_bonds_accepted": 1, "angle_from_the_leaving_atom": 82}]}, {"point": "saddle 3", "what": "Between the two ends of its descents, Si6–O5 breaks.", "unstable_mode_per_cm": "131i", "that_mode_mostly_changes": ["O5–Si6"], "free_energy_at_25_C_kJ_per_mol": {"ωB97M-V": 54.9, "PBE0-D3(BJ)": 57.2, "r²SCAN-D4": 52.1, "LC-ωPBE-D3(BJ)": 52.5, "ωB97M-V in C-PCM": 63.7}, "energy_without_thermal_terms_by_ωB97M-V_kJ_per_mol": -10.3, "note": "By ωB97M-V, with the thermal terms, it lies under a neighbouring minimum, and so is no barrier from that side.", "centre": "Si6", "centre's_charge": 1.92, "centre's_neighbours": [{"atoms": "Si6–O5", "group": "OH(Si), which leaves", "length_ang": 2.275, "bond_order": 0.19, "charge": -0.87, "hydrogen_bonds_accepted": 0}, {"atoms": "Si6–O7", "group": "OH", "length_ang": 1.659, "bond_order": 0.71, "charge": -0.88, "hydrogen_bonds_accepted": 1, "angle_from_the_leaving_atom": 79}, {"atoms": "Si6–O8", "group": "OH", "length_ang": 1.652, "bond_order": 0.72, "charge": -0.9, "hydrogen_bonds_accepted": 0, "angle_from_the_leaving_atom": 77}, {"atoms": "Si6–O9", "group": "OH", "length_ang": 1.673, "bond_order": 0.7, "charge": -0.93, "hydrogen_bonds_accepted": 0, "angle_from_the_leaving_atom": 176}, {"atoms": "Si6–O16", "group": "OH", "length_ang": 1.659, "bond_order": 0.7, "charge": -0.87, "hydrogen_bonds_accepted": 1, "angle_from_the_leaving_atom": 78}]}, {"point": "the products' complex", "molecules": "SiH₈N₃O⁺ + SiH₄O₄ + H₂PO₄⁻ + 3 H₂O", "free_energy_at_25_C_kJ_per_mol": {"ωB97M-V": -6.0, "PBE0-D3(BJ)": -19.8, "r²SCAN-D4": -18.8, "LC-ωPBE-D3(BJ)": -11.8, "ωB97M-V in C-PCM": 1.0}, "energy_without_thermal_terms_by_ωB97M-V_kJ_per_mol": -79.6, "centre": "Si6", "centre's_charge": 1.94, "centre's_neighbours": [{"atoms": "Si6–O5", "group": "OH(Si), which leaves", "length_ang": 3.717, "bond_order": 0, "charge": -0.92, "hydrogen_bonds_accepted": 0}, {"atoms": "Si6–O7", "group": "OH", "length_ang": 1.637, "bond_order": 0.75, "charge": -0.91, "hydrogen_bonds_accepted": 0}, {"atoms": "Si6–O8", "group": "OH", "length_ang": 1.637, "bond_order": 0.73, "charge": -0.9, "hydrogen_bonds_accepted": 1}, {"atoms": "Si6–O9", "group": "OH", "length_ang": 1.629, "bond_order": 0.77, "charge": -0.94, "hydrogen_bonds_accepted": 0}, {"atoms": "Si6–O10", "group": "OH", "length_ang": 1.635, "bond_order": 0.73, "charge": -0.91, "hydrogen_bonds_accepted": 1}]}], "barrier": {"at_25_C_kJ_per_mol": {"ωB97M-V": 81.2, "PBE0-D3(BJ)": 91.3, "r²SCAN-D4": 85.6, "LC-ωPBE-D3(BJ)": 81.2, "ωB97M-V in C-PCM": 95.9}, "range_over_the_methods_kJ_per_mol": 14.7, "that_range_as_percent_of_ωB97M-V's_barrier": 18, "by_ωB97M-V_it_runs": "from the reactants' complex to intermediate 2", "its_parts_by_ωB97M-V_kJ_per_mol": {"energy_in_a_vacuum": 250.5, "the_continuum": -175.3, "zero_point_energy": 3.1, "thermal_enthalpy": -2.5, "minus_T_times_entropy": 5.5}, "the_same_rise_by_the_structures'_B3LYP-D4_kJ_per_mol": 95.7}, "rates": [{"celsius": 25, "barrier_by_ωB97M-V_kJ_per_mol": 81.2, "log10_of_the_rate_per_second_with_1_mol_per_L_of_etchant": {"ωB97M-V": -1.4, "PBE0-D3(BJ)": -3.2, "r²SCAN-D4": -2.2, "LC-ωPBE-D3(BJ)": -1.4, "ωB97M-V in C-PCM": -4.0}, "log10_of_the_dilute_rate_constant_from_the_separate_reactants_by_ωB97M-V_L_per_mol_s": 1.9}, {"celsius": 80, "barrier_by_ωB97M-V_kJ_per_mol": 81.9, "log10_of_the_rate_per_second_with_1_mol_per_L_of_etchant": {"ωB97M-V": 0.8, "PBE0-D3(BJ)": -0.7, "r²SCAN-D4": 0.1, "LC-ωPBE-D3(BJ)": 0.7, "ωB97M-V in C-PCM": -1.4}}, {"celsius": 160, "barrier_by_ωB97M-V_kJ_per_mol": 92.2, "log10_of_the_rate_per_second_with_1_mol_per_L_of_etchant": {"ωB97M-V": 1.8, "PBE0-D3(BJ)": 1.7, "r²SCAN-D4": 2.4, "LC-ωPBE-D3(BJ)": 2.3, "ωB97M-V in C-PCM": 0.3}}], "another_path": {"mechanism": "associative: the centre takes a new group, and the bond breaks afterwards", "points": ["the reactants' complex", "saddle 1", "intermediate 1", {"point": "saddle 4", "what": "Between the two ends of its descents, Si6–O5 breaks.", "unstable_mode_per_cm": "191i", "that_mode_mostly_changes": ["O5–Si6"], "free_energy_at_25_C_kJ_per_mol": {"ωB97M-V": 62.7, "PBE0-D3(BJ)": 54.5, "r²SCAN-D4": 49.6, "LC-ωPBE-D3(BJ)": 58.2, "ωB97M-V in C-PCM": 66.1}, "energy_without_thermal_terms_by_ωB97M-V_kJ_per_mol": -19.0, "centre": "Si6", "centre's_charge": 1.89, "centre's_neighbours": [{"atoms": "Si6–O5", "group": "O(Si), which leaves", "length_ang": 2.271, "bond_order": 0.23, "charge": -1.02, "hydrogen_bonds_accepted": 1}, {"atoms": "Si6–O7", "group": "OH", "length_ang": 1.659, "bond_order": 0.71, "charge": -0.88, "hydrogen_bonds_accepted": 1, "angle_from_the_leaving_atom": 78}, {"atoms": "Si6–O8", "group": "OH", "length_ang": 1.649, "bond_order": 0.74, "charge": -0.9, "hydrogen_bonds_accepted": 1, "angle_from_the_leaving_atom": 87}, {"atoms": "Si6–O9", "group": "OH", "length_ang": 1.678, "bond_order": 0.68, "charge": -0.94, "hydrogen_bonds_accepted": 0, "angle_from_the_leaving_atom": 172}, {"atoms": "Si6–O16", "group": "OH", "length_ang": 1.675, "bond_order": 0.67, "charge": -0.86, "hydrogen_bonds_accepted": 1, "angle_from_the_leaving_atom": 79}]}, "the products' complex"], "barrier_at_25_C_kJ_per_mol": {"ωB97M-V": 81.7, "PBE0-D3(BJ)": 84.1, "r²SCAN-D4": 78.1, "LC-ωPBE-D3(BJ)": 80.8, "ωB97M-V in C-PCM": 87.4}}, "net_reaction": {"about": "That bond's reaction with the neutral reagent, between separate molecules in the continuum with no explicit water, each at 1 mol/L but for water, which is pure. Against eight measured equilibria, ωB97M-V's net reactions are 28 kJ/mol (109%) too favourable for the four in which HF replaces a borate's OH, and 6 (47%) off on average for the rest.", "smiles": "N[Si](N)(N)O[Si](O)(O)O + O >> N[Si](N)(N)O + O[Si](O)(O)O", "free_energy_at_25_C_kJ_per_mol": {"ωB97M-V": 6.0, "PBE0-D3(BJ)": 9.6, "r²SCAN-D4": 7.6, "LC-ωPBE-D3(BJ)": 9.6, "CCSD(T)": 6.3, "ωB97M-V in C-PCM": 5.4}, "energy_without_thermal_terms_by_ωB97M-V_kJ_per_mol": 28.8}, "other_saddles_or_held_points": {"about": "These are the structures' own B3LYP-D4 energies, with no thermal terms, above the reactants' complex. None is on the paths above.", "list": [{"between": ["the reactants' complex", "an adduct"], "is_a_saddle": true, "energy_kJ_per_mol": 57.7, "changing_bonds_ang": ["Si–O 2.25"]}, {"between": ["the products' complex", "an adduct"], "is_a_saddle": true, "energy_kJ_per_mol": 106.3, "changing_bonds_ang": ["O–Si 2.33", "O–H 1.03", "O–H 1.53"]}]}, "starts_in_the_search": 8984, "series": ["Si(OH)₃ bound to another Si through O, in which what changes is the group that leaves", "Si(OH)₃–OSi(NH₂)₃ with each etchant"], "structures_ang": {"the separate cluster": ["N -0.229 -0.606 -2.475", "Si -0.112 0.302 -1.038", "N 0.829 1.681 -1.358", "N -1.522 0.916 -0.222", "O 0.503 -0.795 0.056", "Si 0.556 -0.918 1.683", "O 2.072 -0.787 2.280", "O -0.428 0.244 2.290", "O 0.147 -2.424 2.173", "H -0.582 -0.177 -3.327", "H -0.462 -1.596 -2.439", "H 1.677 1.617 -1.917", "H 0.871 2.460 -0.706", "H -1.877 1.817 -0.541", "H -2.312 0.276 -0.131", "H 2.533 0.060 2.184", "H -0.942 0.701 1.571", "H -0.721 -2.770 1.918"], "the reactants' complex": ["N 2.697 -0.547 1.823", "Si 1.833 0.793 1.275", "N 2.501 2.232 1.834", "N 1.912 0.647 -0.544", "O 0.222 0.841 1.494", "Si -1.177 0.174 1.996", "O -1.566 0.956 3.379", "O -1.004 -1.418 2.256", "O -2.352 0.498 0.904", "O -2.522 -1.095 -1.225", "O 1.287 -4.262 -1.018", "P 0.549 -2.885 -0.649", "O 0.783 -2.684 0.822", "O 1.008 -1.776 -1.563", "O -0.975 -3.243 -0.945", "O -2.076 3.010 -0.215", "O -0.717 -0.105 -2.883", "O 0.015 2.358 -1.816", "H 2.369 -1.472 1.532", "H 3.055 -0.560 2.776", "H 1.967 3.097 1.868", "H 3.505 2.397 1.848", "H 1.596 -0.295 -0.893", "H 1.293 1.347 -1.010", "H -2.445 0.817 3.762", "H -2.276 2.130 0.185", "H -2.458 -0.110 0.119", "H -3.397 -1.237 -1.617", "H -1.959 -0.646 -1.924", "H 1.269 -4.479 -1.965", "H -0.333 -1.930 1.712", "H 2.862 0.789 -0.904", "H -2.879 3.258 -0.697", "H -1.590 -2.456 -1.027", "H -0.051 -0.711 -2.479", "H -0.460 0.794 -2.575", "H -0.748 2.666 -1.260", "H 0.262 3.108 -2.377"], "saddle 1": ["N 0.986 2.237 -0.055", "Si -0.239 1.905 -1.424", "N -0.889 3.347 -2.018", "N 0.765 1.207 -2.589", "O -1.384 1.100 -0.661", "Si -2.264 -0.324 -0.218", "O -3.642 0.158 -1.041", "O -1.047 -1.302 -0.906", "O -2.056 0.108 1.423", "O 4.124 0.919 1.163", "O 1.252 -1.405 0.315", "P 1.179 -1.142 1.887", "O 2.563 -1.039 2.421", "O 0.458 0.272 2.045", "O 0.297 -2.210 2.532", "O -1.674 -3.342 1.734", "O -3.096 -1.842 0.251", "O 3.169 -0.171 -1.283", "H 1.962 2.259 -0.373", "H 0.924 1.528 0.701", "H -1.704 3.788 -1.601", "H -0.351 3.989 -2.595", "H 1.563 0.623 -2.331", "H 0.407 0.983 -3.514", "H -3.548 1.033 -1.444", "H -1.299 -2.237 -0.958", "H -2.477 -0.506 2.042", "H 3.921 0.645 0.244", "H 3.610 0.271 1.693", "H 0.370 -1.364 -0.181", "H 0.807 3.145 0.392", "H -0.541 0.252 1.867", "H -2.290 -2.756 1.142", "H -1.405 -4.106 1.196", "H -0.704 -2.755 2.071", "H -4.025 -1.749 0.506", "H 2.532 -0.686 -0.740", "H 3.747 -0.832 -1.692"], "intermediate 1": ["N 2.253 -0.399 0.165", "Si 0.827 -0.644 1.091", "N 0.879 -2.212 1.715", "N 0.830 0.449 2.579", "O -0.405 -0.062 0.249", "Si -2.172 -0.041 0.444", "O -2.092 1.641 0.274", "O -1.962 -0.740 1.969", "O -3.914 0.051 0.561", "O 0.155 1.197 -2.089", "O 2.148 -1.937 -2.065", "P 0.782 -2.212 -2.806", "O 0.949 -3.318 -3.777", "O -0.272 -2.542 -1.687", "O 0.333 -0.889 -3.522", "O -2.215 -1.039 -0.942", "O 2.111 2.588 -0.731", "O 0.156 2.851 1.202", "H 3.131 -0.700 0.591", "H 2.380 0.540 -0.226", "H 0.139 -2.554 2.323", "H 1.272 -2.965 1.154", "H 0.687 1.438 2.276", "H 0.042 0.220 3.199", "H -2.956 2.076 0.321", "H -1.017 -1.886 -1.445", "H -4.369 -0.794 0.684", "H 0.947 1.725 -1.841", "H -0.107 0.779 -1.232", "H 2.142 -1.343 -1.234", "H -2.779 -0.841 2.476", "H 1.687 0.399 3.142", "H -3.098 -1.253 -1.277", "H 0.317 -0.026 -2.954", "H 2.498 3.433 -1.005", "H 1.451 2.809 -0.030", "H -0.700 2.494 0.847", "H -0.056 3.707 1.604"], "saddle 2": ["N 2.352 -0.408 0.262", "Si 0.871 -0.599 1.086", "N 0.751 -2.183 1.629", "N 0.779 0.456 2.584", "O -0.266 0.089 0.123", "Si -2.161 0.125 0.334", "O -1.988 1.783 0.126", "O -1.836 -0.558 1.827", "O -3.868 0.242 0.494", "O 2.238 2.693 -0.566", "O 2.216 -2.192 -1.914", "P 0.879 -2.300 -2.796", "O 1.059 -3.473 -3.700", "O -0.275 -2.624 -1.734", "O 0.587 -0.960 -3.445", "O -2.152 -0.876 -1.023", "O 0.349 1.077 -1.994", "O 0.185 2.924 1.355", "H 3.187 -0.790 0.708", "H 2.560 0.524 -0.108", "H -0.046 -2.495 2.178", "H 1.152 -2.940 1.080", "H 0.650 1.459 2.309", "H -0.041 0.206 3.151", "H -2.829 2.263 0.141", "H -0.925 -1.898 -1.514", "H -4.344 -0.585 0.650", "H 1.573 2.853 0.139", "H 0.036 0.582 -0.894", "H 2.228 -1.495 -1.197", "H -2.606 -0.685 2.400", "H 1.608 0.389 3.187", "H -3.028 -1.085 -1.378", "H 1.722 2.226 -1.249", "H -0.384 1.620 -2.326", "H 0.450 0.263 -2.635", "H -0.641 2.620 0.903", "H -0.041 3.753 1.803"], "intermediate 2": ["N 2.371 -0.389 0.265", "Si 0.899 -0.599 1.091", "N 0.765 -2.184 1.617", "N 0.776 0.443 2.591", "O -0.246 0.101 0.127", "Si -2.219 0.135 0.339", "O -2.004 1.782 0.145", "O -1.841 -0.557 1.807", "O -3.911 0.246 0.503", "O 2.215 2.663 -0.590", "O 2.232 -2.190 -1.918", "P 0.884 -2.323 -2.786", "O 1.056 -3.537 -3.638", "O -0.256 -2.611 -1.695", "O 0.585 -1.012 -3.478", "O -2.160 -0.846 -1.020", "O 0.373 1.133 -2.071", "O 0.190 2.913 1.377", "H 3.213 -0.774 0.696", "H 2.569 0.546 -0.105", "H -0.016 -2.488 2.193", "H 1.131 -2.943 1.045", "H 0.645 1.448 2.320", "H -0.051 0.186 3.147", "H -2.833 2.285 0.150", "H -0.904 -1.881 -1.498", "H -4.394 -0.581 0.643", "H 1.572 2.838 0.130", "H 0.029 0.542 -0.785", "H 2.244 -1.484 -1.215", "H -2.589 -0.704 2.403", "H 1.597 0.375 3.205", "H -3.023 -1.061 -1.403", "H 1.674 2.199 -1.260", "H -0.371 1.651 -2.415", "H 0.464 0.322 -2.676", "H -0.640 2.620 0.928", "H -0.027 3.739 1.834"], "saddle 3": ["N 2.541 0.229 0.313", "Si 1.068 -0.023 1.138", "N 0.951 -1.651 1.539", "N 0.981 0.854 2.747", "O -0.079 0.755 0.281", "Si -2.327 0.616 0.604", "O -2.106 2.259 0.552", "O -1.723 -0.081 1.974", "O -3.984 0.443 0.753", "O 0.471 2.090 -1.823", "O 2.293 -1.335 -2.032", "P 0.898 -1.382 -2.824", "O 1.026 -2.510 -3.806", "O -0.173 -1.802 -1.709", "O 0.551 -0.022 -3.374", "O -2.144 -0.196 -0.831", "O 0.766 -5.060 -2.897", "O 0.000 3.375 1.992", "H 3.394 -0.165 0.711", "H 2.736 1.160 -0.059", "H 0.200 -1.991 2.134", "H 1.239 -2.358 0.866", "H 0.705 1.858 2.595", "H 0.248 0.451 3.346", "H -2.925 2.778 0.519", "H -0.827 -1.113 -1.420", "H -4.409 0.820 1.537", "H 1.354 2.488 -1.787", "H 0.164 1.316 -0.540", "H 2.347 -0.723 -1.246", "H -2.365 -0.555 2.522", "H 1.857 0.832 3.282", "H -2.975 -0.509 -1.222", "H 0.546 1.320 -2.463", "H 0.852 -4.124 -3.214", "H -0.013 -5.048 -2.322", "H -0.365 3.952 2.680", "H -0.779 3.049 1.485"], "the products' complex": ["N 0.961 0.973 1.693", "Si 1.147 2.189 0.506", "N 2.133 3.447 1.032", "N 1.861 1.302 -0.928", "O -0.227 2.827 -0.077", "Si -2.624 0.303 1.227", "O -4.220 0.428 1.572", "O -2.162 -1.255 1.025", "O -1.757 0.923 2.458", "O -2.358 1.190 -0.121", "O 2.182 -2.580 -0.922", "P 0.644 -2.178 -0.905", "O 0.410 -1.888 0.657", "O 0.425 -0.896 -1.683", "O -0.160 -3.362 -1.355", "O -2.805 -3.027 -0.813", "O -1.951 0.038 -2.421", "O 3.872 -0.630 -0.141", "H 1.452 1.102 2.578", "H 1.002 -0.010 1.408", "H 2.047 4.388 0.654", "H 3.045 3.284 1.452", "H 1.246 0.505 -1.260", "H 2.022 1.919 -1.733", "H -4.579 -0.079 2.315", "H -2.534 -1.851 0.308", "H -0.777 0.982 2.294", "H -2.280 0.731 -1.017", "H -1.077 -0.385 -2.194", "H 2.812 -1.858 -0.644", "H -0.536 -1.648 0.863", "H 2.762 0.842 -0.696", "H -3.273 -2.739 -1.612", "H -1.868 -3.195 -1.099", "H -2.556 -0.699 -2.598", "H -1.046 2.265 -0.125", "H 4.762 -0.708 -0.521", "H 4.006 -0.651 0.821"], "saddle 4": ["N -2.698 0.771 0.327", "Si -0.988 0.954 0.495", "N -0.348 2.256 -0.419", "N -0.614 1.522 2.216", "O -0.225 -0.410 0.280", "Si 1.910 -0.757 -0.415", "O 1.836 -1.675 0.966", "O 2.108 0.878 -0.330", "O 3.474 -1.224 -0.800", "O -1.580 -2.563 -0.312", "O -3.342 0.179 -2.225", "P -2.265 -0.523 -3.136", "O -2.616 -0.366 -4.565", "O -0.892 0.148 -2.740", "O -2.171 -2.039 -2.739", "O 1.057 -1.273 -1.761", "O 3.107 -0.776 3.281", "O 2.209 1.717 2.415", "H -3.263 1.608 0.487", "H -3.120 -0.005 0.845", "H -0.362 3.202 -0.038", "H -0.581 2.279 -1.413", "H -0.950 0.849 2.917", "H 0.426 1.614 2.366", "H 0.944 -1.613 1.346", "H -0.162 -0.445 -2.371", "H 3.922 -0.691 -1.471", "H -2.365 -2.585 0.255", "H -1.064 -1.742 -0.034", "H -3.074 0.379 -1.257", "H 1.311 1.461 -0.434", "H -1.037 2.427 2.460", "H 1.606 -1.690 -2.444", "H -1.961 -2.255 -1.752", "H 2.777 -1.184 2.448", "H 4.070 -0.876 3.246", "H 2.368 1.550 1.464", "H 2.554 0.899 2.844"]}, "run_times": ["search by a learned potential (OrbMol-v2) plus a model of solvation (38 atoms): 1,050 s on 32 vCPUs (AMD EPYC).", "convergence of saddles, with the descents to their ends, by B3LYP-D4 in C-PCM water, in PySCF, 6 runs (38 atoms): 892 to 1,916 s each on 16 vCPUs (AMD EPYC, Intel Xeon).", "relaxation of the lowest candidates by B3LYP-D4 in C-PCM water, in PySCF, 4 runs (38 atoms): 756 to 1,286 s each on 16 vCPUs (AMD EPYC).", "vibrations by B3LYP-D4 in C-PCM water, in PySCF, 16 runs (38 atoms): 791 to 1,269 s each on 32 vCPUs (AMD EPYC, Intel Xeon).", "def2-TZVPD single points in PySCF, in four functionals in SMD water, and in ωB97M-V also in C-PCM and a vacuum, 9 runs (38 atoms): 824 to 1,825 s each on 16 vCPUs (AMD EPYC, Intel Xeon).", "search by a learned potential (OrbMol-v2) plus a model of solvation, 3 runs (12 to 20 atoms): 99 to 636 s each on 16 vCPUs (AMD EPYC, Intel Xeon).", "relaxation of the lowest candidates by B3LYP-D4 in C-PCM water, in PySCF, 2 runs (18 to 20 atoms): 182 to 226 s each on 8 vCPUs (AMD EPYC, Intel Xeon).", "vibrations by B3LYP-D4 in C-PCM water, in PySCF, 2 runs (18 to 20 atoms): 260 to 343 s each on 16 vCPUs (AMD EPYC, Intel Xeon).", "search by a learned potential (OrbMol-v2) plus a model of solvation, 2 runs (3 to 9 atoms): 10 to 208 s each on 4 vCPUs (AMD EPYC).", "relaxation of the lowest candidates by B3LYP-D4 in C-PCM water, in PySCF, 3 runs (3 to 12 atoms): 17 to 146 s each on 4 vCPUs (AMD EPYC).", "vibrations by B3LYP-D4 in C-PCM water, in PySCF, 3 runs (3 to 12 atoms): 7 to 191 s each on 4 vCPUs (AMD EPYC).", "def2-TZVPD single points in PySCF, in four functionals in SMD water, and in ωB97M-V also in C-PCM and a vacuum, 5 runs (3 to 20 atoms): 18 to 464 s each on 4 vCPUs (AMD EPYC, Intel Xeon)."]}